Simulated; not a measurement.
{"series": "Ions by the loss of py from MCp(CO)(py), in the gas", "what_changes": "the central atom, M", "about": "These values are gathered from the members' own records, and the series may have further members that aren't given here. A pair of members is compared in the methods that have both. The methods disagree on it if two put it in opposite orders, each by more than any stated margin, and it's otherwise too close to tell if one is within that margin. Signs are counted likewise. A percentage is null where the mean size is within the margin. Agreement between methods doesn't show that they're right.", "quantities": [{"quantity": "the threshold at 0 K of dissociative ionisation, in eV", "methods_and_checks": ["A threshold is the least energy that an electron has to bring for the parts at rest, with no barrier or resonance calculated, and a negative one means that the step gives out energy. Single points in PySCF, in a triple-zeta basis with diffuse functions (quadruple zeta for CCSD(T)), on ωB97X-D3(BJ) structures, with a shared spin–orbit shift and, unless the value is vertical, zero-point energy. A member may never have been made. Each ion has the lowest form that any start reached. Other isomers weren't searched for, and may lie lower. The check that follows covers only the members that are marked as within it. On 16 measured thresholds of dissociative ionisation (of halomethanes, three hydrides and three carbonyls), ωB97M-V is off by a mean of 0.25 eV (2.1%), which passes the limit of 3% that was set beforehand, as do its trends."], "members": [{"member": "e⁻ + CoCp(CO)(py) → CoCp(CO)⁺ + pyridine + 2 e⁻", "note": "The methods disagree on the spin of CoCp(CO)(py): the singlet is lower in r²SCAN-D4 and B2GP-PLYP-D3(BJ), by up to 1.44 eV. The relaxed CoCp(CO)(py) is taken as the triplet in every method. The methods disagree on the spin of CoCp(CO)⁺: the doublet is lower in r²SCAN-D4, by up to 0.11 eV. The relaxed CoCp(CO)⁺ is taken as the quartet in every method. Its own record has more doubts.", "ωB97M-V": 7.84, "PBE0-D3(BJ)": 7.89, "r²SCAN-D4": 8.24, "B2GP-PLYP-D3(BJ)": 7.7}, {"member": "e⁻ + RhCp(CO)(py) → RhCp(CO)⁺ + pyridine + 2 e⁻", "ωB97M-V": 8.18, "PBE0-D3(BJ)": 8.28, "r²SCAN-D4": 8.44, "B2GP-PLYP-D3(BJ)": 8.54}, {"member": "e⁻ + IrCp(CO)(py) → IrCp(CO)⁺ + pyridine + 2 e⁻", "ωB97M-V": 8.66, "PBE0-D3(BJ)": 8.79, "r²SCAN-D4": 8.93, "B2GP-PLYP-D3(BJ)": 9.02}], "agreement": {"margin": 0.05, "all methods": {"on_each_member's_sign": {"agree": 3, "disagree": 0}, "on_each_pair's_order": {"agree": 3, "disagree": 0}}, "PBE0-D3(BJ) against ωB97M-V": {"on_each_member's_sign": {"agree": 3, "disagree": 0}, "on_each_pair's_order": {"agree": 3, "disagree": 0}, "mean_difference": 0.0933, "mean_absolute_difference_as_percent_of_the_mean_size": 1.1, "mean_absolute_difference_in_changes_between_members_as_percent_of_their_mean_size": 9.8}, "r²SCAN-D4 against ωB97M-V": {"on_each_member's_sign": {"agree": 3, "disagree": 0}, "on_each_pair's_order": {"agree": 3, "disagree": 0}, "mean_difference": 0.31, "mean_absolute_difference_as_percent_of_the_mean_size": 3.8, "mean_absolute_difference_in_changes_between_members_as_percent_of_their_mean_size": 17.1}, "B2GP-PLYP-D3(BJ) against ωB97M-V": {"on_each_member's_sign": {"agree": 3, "disagree": 0}, "on_each_pair's_order": {"agree": 3, "disagree": 0}, "mean_difference": 0.193, "mean_absolute_difference_as_percent_of_the_mean_size": 3.5, "mean_absolute_difference_in_changes_between_members_as_percent_of_their_mean_size": 61.0}}}, {"quantity": "the threshold at 0 K of dissociative attachment, with the electron on what remains, in eV", "methods_and_checks": ["A threshold is the least energy that an electron has to bring for the parts at rest, with no barrier or resonance calculated, and a negative one means that the step gives out energy. Single points in PySCF, in a triple-zeta basis with diffuse functions (quadruple zeta for CCSD(T)), on ωB97X-D3(BJ) structures, with a shared spin–orbit shift and, unless the value is vertical, zero-point energy. A member may never have been made. Each ion has the lowest form that any start reached. Other isomers weren't searched for, and may lie lower. Thresholds of attachment aren't checked against measurements."], "members": [{"member": "e⁻ + CoCp(CO)(py) → CoCp(CO)⁻ + pyridine", "note": "The methods disagree on the spin of CoCp(CO)(py): the singlet is lower in r²SCAN-D4 and B2GP-PLYP-D3(BJ), by up to 1.44 eV. The relaxed CoCp(CO)(py) is taken as the triplet in every method. In the reference determinant of B2GP-PLYP-D3(BJ), CoCp(CO)(py) is a mixture of spins (⟨S²⟩ is 2.53, against 2.00 for a pure triplet), which makes B2GP-PLYP-D3(BJ) less sure. Its own record has more doubts.", "ωB97M-V": -0.18, "PBE0-D3(BJ)": -0.19, "r²SCAN-D4": -0.4, "B2GP-PLYP-D3(BJ)": -0.4}, {"member": "e⁻ + RhCp(CO)(py) → RhCp(CO)⁻ + pyridine", "ωB97M-V": -0.01, "PBE0-D3(BJ)": 0.01, "r²SCAN-D4": -0.02, "B2GP-PLYP-D3(BJ)": 0.01}, {"member": "e⁻ + IrCp(CO)(py) → IrCp(CO)⁻ + pyridine", "ωB97M-V": 0.25, "PBE0-D3(BJ)": 0.29, "r²SCAN-D4": 0.24, "B2GP-PLYP-D3(BJ)": 0.32}], "agreement": {"margin": 0.05, "all methods": {"on_each_member's_sign": {"agree": 2, "disagree": 0, "too_close_to_tell": 1}, "on_each_pair's_order": {"agree": 3, "disagree": 0}}, "PBE0-D3(BJ) against ωB97M-V": {"on_each_member's_sign": {"agree": 2, "disagree": 0, "too_close_to_tell": 1}, "on_each_pair's_order": {"agree": 3, "disagree": 0}, "mean_difference": 0.0167, "mean_absolute_difference_as_percent_of_the_mean_size": 15.9, "mean_absolute_difference_in_changes_between_members_as_percent_of_their_mean_size": 11.6}, "r²SCAN-D4 against ωB97M-V": {"on_each_member's_sign": {"agree": 2, "disagree": 0, "too_close_to_tell": 1}, "on_each_pair's_order": {"agree": 3, "disagree": 0}, "mean_difference": -0.08, "mean_absolute_difference_as_percent_of_the_mean_size": 54.5, "mean_absolute_difference_in_changes_between_members_as_percent_of_their_mean_size": 48.8}, "B2GP-PLYP-D3(BJ) against ωB97M-V": {"on_each_member's_sign": {"agree": 2, "disagree": 0, "too_close_to_tell": 1}, "on_each_pair's_order": {"agree": 3, "disagree": 0}, "mean_difference": -0.0433, "mean_absolute_difference_as_percent_of_the_mean_size": 70.5, "mean_absolute_difference_in_changes_between_members_as_percent_of_their_mean_size": 67.4}}}]}